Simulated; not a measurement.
{"series": "adsorption of a growth species, as the reaction changes (crystal: AlN; face: (000-1); cover: H; with one top atom in four uncovered)", "what_changes": "the reaction", "about": "These values are gathered from the members' own records, and the series may have further members that aren't given here. A pair of members is compared in the methods that have both. The methods disagree on it if two put it in opposite orders, each by more than any stated margin, and it's otherwise too close to tell if one is within that margin. Signs are counted likewise. A percentage is null where the mean size is within the margin. Agreement between methods doesn't show that they're right.", "quantities": [{"quantity": "the adsorption energy, in eV", "methods_and_checks": ["Plane-wave PAW DFT on slabs in VASP 6.6.1, with no zero-point terms. A learned potential proposed the structures, r²SCAN+rVV10 converged them, and any other method is a single point on those. This sort of step hasn't been checked against measurements. Where 17 of our saddles' energies from the gas were set against experiments, mostly for small molecules on silicon and metals, r²SCAN+rVV10 was off by 0.38 eV on average (70% of their mean size), and too low in 16. On the same structures the error was 0.30 eV (55%) in rev-vdW-DF2, 0.28 eV (51%) in RPBE. These checks, and any counts of repeated searches, are from calculations in our DFT code, another code. On our DFT code's structures for 81 cases, VASP's barriers and energies differed from that code's by a mean 0.016 eV in r²SCAN+rVV10 (1.4% of their mean size), by 0.009 eV or less in HSE06-D3(BJ) and RPBE (under 1%), and by 0.031 eV in rev-vdW-DF2 (3%). In the 38 quickest of 64 cases that were repeated whole, r²SCAN+rVV10's values differed by a median 0.013 eV (1%). But three of those searches ended with another path or site, and had values up to fourfold, or 1.5 eV, apart. RPBE has no dispersion term, so can put a state that dispersion binds, as it does a large adsorbed molecule, far too high. The methods' agreement is therefore also counted without it."], "members": [{"member": "AlCH₃(g) → AlCH₃*", "note": "Its own record lists a doubt.", "r²SCAN+rVV10": -1.69, "HSE06-D3(BJ)": -1.76, "rev-vdW-DF2": -1.5, "RPBE": -0.83}, {"member": "GaH(g) → GaH*", "r²SCAN+rVV10": -1.58, "HSE06-D3(BJ)": -1.63, "rev-vdW-DF2": -1.37, "RPBE": -0.8}, {"member": "InCH₃(g) → InCH₃*", "r²SCAN+rVV10": -1.23, "HSE06-D3(BJ)": -1.34, "rev-vdW-DF2": -1.08, "RPBE": -0.36}], "agreement": {"margin": 0.03, "all methods but RPBE": {"on_each_member's_sign": {"agree": 3, "disagree": 0}, "on_each_pair's_order": {"agree": 3, "disagree": 0}}, "all methods": {"on_each_member's_sign": {"agree": 3, "disagree": 0}, "on_each_pair's_order": {"agree": 2, "disagree": 0, "too_close_to_tell": 1}}, "HSE06-D3(BJ) against r²SCAN+rVV10": {"on_each_member's_sign": {"agree": 3, "disagree": 0}, "on_each_pair's_order": {"agree": 3, "disagree": 0}, "mean_difference": -0.0767, "mean_absolute_difference_as_percent_of_the_mean_size": 5.1, "mean_absolute_difference_in_changes_between_members_as_percent_of_their_mean_size": 13.0}, "rev-vdW-DF2 against r²SCAN+rVV10": {"on_each_member's_sign": {"agree": 3, "disagree": 0}, "on_each_pair's_order": {"agree": 3, "disagree": 0}, "mean_difference": 0.183, "mean_absolute_difference_as_percent_of_the_mean_size": 12.2, "mean_absolute_difference_in_changes_between_members_as_percent_of_their_mean_size": 13.0}, "RPBE against r²SCAN+rVV10": {"on_each_member's_sign": {"agree": 3, "disagree": 0}, "on_each_pair's_order": {"agree": 2, "disagree": 0, "too_close_to_tell": 1}, "mean_difference": 0.837, "mean_absolute_difference_as_percent_of_the_mean_size": 55.8, "mean_absolute_difference_in_changes_between_members_as_percent_of_their_mean_size": 19.6}}}]}